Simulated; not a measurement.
{"formula": "ZnSb2O6", "space_group": "P-31m", "property": "Bader charges", "method": {"name": "r²SCAN, with Bader's analysis of the density", "program": "our DFT code", "known_error": "In our tests on over 100 crystals, our DFT code's and VASP's mean charges of an element differed by 0.01 e in the median, and by about 0.3 e at most, in perchlorates, where our DFT code's match a calculation with all the electrons."}, "notes": ["A Bader charge is not an oxidation state: in a salt it's usually smaller, and in an alloy it also counts how the atoms share the space.", "Our own script averages the atoms' charges, and gives any maximum of the density on a bond between two like atoms of a non-metal or metalloid to those atoms.", "The values leave out spin–orbit coupling.", "The remaining notes are on the crystal's structure and ground state.", "The gap of an oxide of Zn, Cd, In or tetravalent Sn in r²SCAN is often half the real one."], "caution": "The crystal's structure or ground state is in some doubt; see the notes after the results.", "structure": {"cell": {"a": 5.186, "c": 4.493}, "sites": [["Zn", "1a", 0, 0, 0], ["Sb", "2d", "1/3", "2/3", 0.5], ["O", "6k", 0.3514, 0, 0.2632]], "relaxed_in": "r²SCAN", "starting_structure": "a calculated one from the Open Quantum Materials Database"}, "values": {"mean_charges_e": {"Zn": 1.46, "Sb": 3.05, "O": -1.26}, "mean_basin_volumes_Å3": {"Zn": 9.6, "Sb": 8.9, "O": 12.9}}, "ground_state": {"method": "r²SCAN", "program": "our DFT code", "energy_above_hull_meV_per_atom": 79, "magnetic_order": "none"}, "notes_on_the_results": {"notes": ["The remaining notes are on the crystal's structure and ground state.", "The crystal lies 79 meV per atom above another structure of this formula, a measured one (COD 9004697) in space group P4_2/mnm."]}, "run_times": {"this_property": ["Our DFT code, r²SCAN single point with Bader charges (9 atoms, 441 k-points): 14 s on 4 vCPUs (Intel Xeon)."]}}